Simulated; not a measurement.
{"formula": "LaMgNi10", "space_group": "Pmmm", "property": "magnetic ground state among collinear orders", "method": {"name": "r²SCAN", "program": "dft", "known_error": "On metals of V to Ni other than oxides and halides in our tests, it told rightly whether a magnet has a net moment or is an antiferromagnet in 82 of 96, made strong magnets' net moments 14% too large on average, and gave moments to 13 of 22 that have no magnetic order. Its competing phases and elements may have used any of our builds. Put on one zero, their energies agreed within 0.13 meV per atom in nine of ten, but about one magnetic run in fifty ended in another state."}, "notes": ["The moments are spins alone, and a site's is that within a sphere whose radius is about 0.4 of its atom's shortest bond.", "A label such as Ni1 counts that element's sites, in the structure's order.", "Moments that are too large can reverse the polarisation's sign, as they do in iron.", "In our tests r²SCAN made most magnetic metals' net moments too large, a few by over half. A weak moment can be several times too large, and even a large one may not be real."], "caution": "Some of these results are doubtful; see the notes after them.", "structure": {"cell": {"a": 3.943, "b": 4.805, "c": 8.383}, "sites": [["La", "1a", 0, 0, 0], ["Mg", "1g", 0, 0.5, 0.5], ["Ni", "1d", 0.5, 0, 0.5], ["Ni", "1f", 0.5, 0.5, 0], ["Ni", "2q", 0, 0, 0.3445], ["Ni", "2r", 0, 0.5, 0.1842], ["Ni", "4v", 0.5, 0.2542, 0.259]], "relaxed_in": "r²SCAN", "starting_structure": "a calculated one from the Alexandria database"}, "values": {"magnetic_order": "ferromagnetic", "kind_of_order_is_decided_in_this_method": true, "net_moment_μB_per_formula_unit": 4.64, "magnetisation_T": 0.34, "site_moments_μB": {"La": -0.09, "Ni1": 0.61, "Ni2": 0.56, "Ni3": 0.52, "Ni4": 0.46, "Ni5": 0.59}, "spin_polarisation_at_fermi_level_percent": -59, "list_of_orders": [{"order": "parallel spins", "energy_meV_per_magnetic_atom": 0}, {"order": "spins opposed in all of the Ni3–Ni3 pairs at 2.61 Å and none of the Ni3–Ni4 pairs at 2.75 Å (0.4 μB on only 4/5 of the Ni)", "energy_meV_per_magnetic_atom": 29}, {"order": "spins opposed in all of the Ni1–Ni1 pairs at 3.94 Å (0.5 μB on only 3/5 of the Ni)", "energy_meV_per_magnetic_atom": 31}]}, "ground_state": {"method": "r²SCAN", "program": "dft", "energy_above_hull_meV_per_atom": 58}, "notes_on_the_results": {"notes": ["By their coarse meshes of k-points, the list's energies can be several meV off.", "The polarisation is averaged over about 0.1 eV, and is negative since it favours the minority spin.", "This is the lowest state found from 35 collinear starts. The list's distances and energies, per Ni, are from rougher runs with fewer k-points, on the structure relaxed from parallel spins. The list leaves out further states, from +35 up."]}}